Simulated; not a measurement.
{"formula": "ScCoGe2", "space_group": "Pbam", "property": "magnetic ordering temperature, exchange couplings and magnons", "method": {"name": "r²SCAN linear response, with a classical Monte Carlo", "program": "The DFT code and UppASD 6.0.2"}, "notes": ["The spins are turned slightly, with all the electrons free to relax, and the energy is mapped on E = −Σ J e·e over pairs of unit vectors, so a positive J favours parallel spins.", "The model leaves out anisotropy, which can hold a collinear order against a small gain.", "The Curie–Weiss temperature is much rougher than an ordering temperature, and can have the wrong sign where couplings compete.", "A coupling's neighbours are the number of such pairs that an atom of its first site has, on average.", "An element's sites are numbered as they come in the structure.", "The remaining notes are on the crystal's structure and ground state.", "r²SCAN puts the magnetic metals Cr, Fe and Co too low in energy beside many of their compounds, so one that has been made can seem unstable, most of all where that element is among its competing phases.", "r²SCAN can give a metal moments that are too large, or that the real one lacks, and can choose the wrong order."], "caution": "Some of these results are doubtful; see the notes after them.", "structure": {"cell": {"a": 9.179, "b": 10.082, "c": 7.907}, "sites": [["Sc", "4g", 0.1652, 0.1794, 0], ["Sc", "8i", 0.1747, 0.4508, 0.2405], ["Co", "4e", 0, 0, 0.2477], ["Co", "8i", 0.0894, 0.7448, 0.2527], ["Ge", "4g", 0.0402, 0.6213, 0], ["Ge", "4g", 0.1249, 0.8988, 0], ["Ge", "4h", 0.0433, 0.6199, 0.5], ["Ge", "4h", 0.1236, 0.9072, 0.5], ["Ge", "8i", 0.1576, 0.1804, 0.3436]], "relaxed_in": "r²SCAN", "starting_structure": "a measured one from the Crystallography Open Database"}, "values": {"curie_temperature_K": null, "mean_field_temperature_K": null, "curie_weiss_temperature_K": 40, "model_keeps_the_order": false, "magnon_bandwidth_meV": null, "mean_spins_with_what_they_induce_μB": {"Co1": 0.48, "Co2": 0.91}, "chief_couplings": [{"pair": "Co1–Co2", "distance_Å": 2.7, "neighbours": 1, "spins": "parallel", "J_meV": 1.3}, {"pair": "Co1–Co2", "distance_Å": 2.7, "neighbours": 1, "spins": "opposed", "J_meV": -1.0}, {"pair": "Co1–Co2", "distance_Å": 4.5, "neighbours": 1, "spins": "opposed", "J_meV": -2.7}, {"pair": "Co1–Co2", "distance_Å": 4.5, "neighbours": 1, "spins": "parallel", "J_meV": -1.9}, {"pair": "Co1–Co2", "distance_Å": 4.79, "neighbours": 1, "spins": "parallel", "J_meV": 4.5}, {"pair": "Co1–Co2", "distance_Å": 4.79, "neighbours": 1, "spins": "opposed", "J_meV": 3.0}, {"pair": "Co1–Co2", "distance_Å": 4.79, "neighbours": 2, "spins": "half opposed", "J_meV": 0.6}, {"pair": "Co2–Co2", "distance_Å": 3.91, "neighbours": 1, "spins": "opposed", "J_meV": -10.8}, {"pair": "Co2–Co2", "distance_Å": 4.0, "neighbours": 1, "spins": "opposed", "J_meV": -6.4}, {"pair": "Co2–Co2", "distance_Å": 4.59, "neighbours": 1, "spins": "parallel", "J_meV": 4.0}, {"pair": "Co2–Co2", "distance_Å": 4.59, "neighbours": 1, "spins": "parallel", "J_meV": 1.4}, {"pair": "Co2–Co2", "distance_Å": 6.51, "neighbours": 0.5, "spins": "parallel", "J_meV": 11.1}, {"pair": "Co2–Co2", "distance_Å": 6.51, "neighbours": 0.5, "spins": "parallel", "J_meV": 7.0}, {"pair": "Co2–Co2", "distance_Å": 6.56, "neighbours": 0.5, "spins": "parallel", "J_meV": 12.3}, {"pair": "Co2–Co2", "distance_Å": 6.56, "neighbours": 0.5, "spins": "parallel", "J_meV": 7.9}, {"pair": "Co1–Co1", "distance_Å": 3.92, "neighbours": 1, "spins": "parallel", "J_meV": 0.8}, {"pair": "Co1–Co1", "distance_Å": 3.99, "neighbours": 1, "spins": "parallel", "J_meV": -0.7}]}, "ground_state": {"method": "r²SCAN", "program": "dft", "energy_above_hull_meV_per_atom": 6, "magnetic_order": "ferrimagnetic", "kind_of_order_is_decided_in_this_method": false}, "notes_on_the_results": {"notes": ["In this calculation it is a metal.", "All of one atom's couplings add up to: Co1 +8.75, Co2 +50.7 meV. In such a sum each counts as positive where it favours this order. The model fades them out between 12 and 24 Å, and each sum is of the faded ones, though the chief couplings are given whole. Couplings that aren't listed change these sums markedly. Pairs that the crystal's symmetry relates have different couplings in this order, which no Heisenberg model on a rigid lattice would give. The couplings are therefore averaged for all but the magnons, and then add up to: Co1 +0.09, Co2 +46.4 meV. In the model, parallel spins lie 10 meV per spin above this order, with the structure held.", "Cooled in UppASD, the model ends in a spiral or canted state, 1.4 meV per spin below this order. That gain is 8.2% of the cooled state's energy. In that state the Co1–Co2 pairs at 4.79 Å that are opposed in this order have a mean cosine of +0.23, and the Co1–Co2 pairs at 4.79 Å that are parallel in this order have a mean cosine of +0.23.", "In a classical Monte Carlo (UppASD) the cooled state orders at 126 K, against 179 K in mean field. Since that state isn't the collinear order that was calculated, neither of its temperatures is given as a value. Couplings from small turns may not hold so far from the calculated order, so they suggest only that turning some spins would lower it. Moments this small change their size as they turn, which the model leaves out, so the temperatures may be wrong by a factor of two or more. In a ferrimagnet the Curie–Weiss temperature describes only the susceptibility far above the transition, and says little about the transition itself.", "The response is on a k-mesh of 128 points, with a smearing of 0.1 eV.", "A metal's distant couplings converge slowly. In our test on 142 metals of up to 16 atoms, by the force theorem, a k-mesh 1.5 times as fine, with the couplings faded out by 36 Å, changed the mean-field temperature by a median 1%. It changed those stiffnesses and magnon speeds that we would give as values by a median 3%, and one in ten by over 14%, and it reversed the order's stability against small turns in 9 of the metals.", "The remaining notes are on the crystal's structure and ground state.", "In its magnetic order, a distortion shifts atoms by up to 0.01 Å, which is averaged out in the structure that is given."]}, "run_times": {"this_property": ["r²SCAN single point (48 atoms, 24 k-points, spin-polarised, light settings): 32 s on 16 vCPUs (AMD EPYC).", "r²SCAN single point with exchange couplings (48 atoms, 128 k-points, spin-polarised): 25 min on 60 vCPUs (Intel Xeon).", "UppASD, classical Heisenberg Monte Carlo temperature scan with the model's ground state and spin waves (12 spins and 5,680 couplings per cell, supercells of some thousands of spins): 10 min on 2 vCPUs (AMD EPYC).", "Together these used 25 vCPU-hours."]}}